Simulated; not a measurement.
{"formula": "Bi2SF4", "space_group": "P4_2/mnm", "property": "relaxed structure and formation energy", "method": {"name": "r²SCAN", "program": "dft", "known_error": "On oxides and halides in our tests, it missed measured formation enthalpies by 0.07 eV per atom and volumes by 1% on average. Its competing phases and elements may have used any of our builds. Put on one zero, their energies agreed within 0.13 meV per atom in nine of ten, but about one magnetic run in fifty ended in another state."}, "notes": ["A learned potential took the relaxation's first steps, and DFT finished it. No distortion of lower symmetry was looked for, except any that an order of spins or orbitals brings, so the crystal may be unstable against one.", "The values with spin–orbit coupling rest on a further run, with no atom moved. All the others leave it out. In our tests on four compounds of Pb, formation energies lay 0.12 eV per atom below measured enthalpies on average without the coupling, and 0.03 below with it.", "The hull is built from a list of measured and predicted phases of these elements, in the same method. Most of those were relaxed by a learned potential and then loosely by DFT, which in a few left the potential's cell as it was.", "Without spin–orbit coupling, which lowers free atoms of Tl, Pb, Bi and Po, the cohesive energy is too high.", "The formation energy is relative to rhombohedral Bi, orthorhombic S₈ and F₂ molecules.", "Our list of phases has no other structure of this formula, so none was compared.", "Without spin–orbit coupling, the gap in r²SCAN of a compound of Pb, Bi or Po can be far wider than the real one, as it is in PbTe and Bi₂Te₃.", "With spin–orbit coupling a gap in r²SCAN is usually too narrow, so it needn't be nearer the real one than the gap without."], "structure": {"cell": {"a": 7.305, "c": 3.895}, "sites": [["Bi", "4f", 0.2839, 0.2839, 0], ["S", "2a", 0, 0, 0], ["F", "8i", 0.1642, 0.5899, 0]], "relaxed_in": "r²SCAN", "before_relaxation": {"source": "a calculated one from the Alexandria database", "space_group": "P4_2/mnm", "cell": {"a": 7.383, "c": 3.911}, "sites": [["Bi", "4f", 0.2853, 0.2853, 0], ["S", "2a", 0, 0, 0], ["F", "8i", 0.166, 0.5898, 0]]}}, "values": {"formation_energy_eV_per_atom": -2.04, "energy_above_hull_meV_per_atom": 52, "cohesive_energy_eV_per_atom": 3.62, "band_gap_eV": 2.01, "gap_is_direct": false, "least_direct_gap_eV": 2.1, "density_g_per_cm3": 8.4, "volume_Å3_per_atom": 14.85, "magnetic_order": "none", "formation_energy_with_spin_orbit_eV_per_atom": -1.886, "band_gap_with_spin_orbit_eV": 1.08, "least_direct_gap_with_spin_orbit_eV": 1.16, "dimensions_of_bonding": 3, "is_polar": false, "nearest_neighbours_Å": {"Bi–F": 2.4, "Bi–S": 2.93}, "neighbours": {"Bi": "6 F (2 at 2.40 and 4 at 2.44 Å) and 3 S (1 at 2.93 and 2 at 2.96 Å)", "S": "6 Bi (2 at 2.93 and 4 at 2.96 Å)", "F": "3 Bi (1 at 2.40 and 2 at 2.44 Å)"}, "shortest_distances_of_other_pairs_Å": {"Bi–Bi": 3.9}, "lowest_mixture_of_other_formulas": [{"formula": "BiF3", "space_group": "Pnma", "share_of_atoms": 0.762, "formation_energy_eV_per_atom": -2.612, "structure_is_from": "the Materials Project"}, {"formula": "Bi2S3", "space_group": "Pnma", "share_of_atoms": 0.238, "formation_energy_eV_per_atom": -0.427, "structure_is_from": "the Materials Project"}], "energy_above_that_mixture_meV_per_atom": 52}, "notes_on_the_results": {"notes": ["Through its 3 S and 6 F, Bi shares faces with 2 Bi, edges with 9 Bi, and corners with 3 Bi.", "No moments survive from a start with parallel spins.", "The band gap is indirect, from M to Γ. The least direct gap lies at Γ."]}, "run_times": {"relaxation_and_ground_state": ["The learned potential PET-MAD, first guess at the structure, which DFT may not use (14 atoms): 16 s on 4 vCPUs (AMD EPYC).", "r²SCAN single point, 3 runs (14 atoms): from 7 s (45 k-points) to 12 s (180 k-points) on 4 vCPUs (AMD EPYC), summing to 30 s.", "r²SCAN relaxation (14 atoms, 48 k-points, 6 steps): 12 s on 4 vCPUs (AMD EPYC).", "r²SCAN single point with band energies, 2 runs (14 atoms, 48 k-points): 7 s (bands at 6 k-points) and 14 s (bands at 53 k-points) on 4 vCPUs (AMD EPYC).", "r²SCAN+SOC single point with band energies, 2 runs (14 atoms, 45 k-points): 10 s (bands at 9 k-points) and 10 s (with a search for the band edges over many further k-points) on 16 vCPUs (AMD EPYC).", "Together these used 11 vCPU-minutes."]}}